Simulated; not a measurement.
{"stack_from_the_bottom_up": "Ru(0001) | 11 atomic planes of N-terminated TiN(111) | Ru(0001)", "subject": "The electrical resistance and the adhesion of a thin crystalline layer between two conductors, as at the floor of a via in a chip's wiring.", "series": ["Conductors on both sides of 11 atomic planes of N-terminated TiN(111) (what changes is the conductor, and with it the match of the lattices)", "Films of N-terminated TiN(111) between two crystals of Ru(0001) (what changes is the film's thickness)"], "method": {"structure": "Plane-wave PAW r²SCAN in our DFT code, at 0 K, with a smooth cutoff centred on 510 eV and no spin–orbit coupling. The slab has 167 atoms and 56 Å², with vacuum beyond it and a dipole correction. Its crystals share one plane lattice, at which each bulk was relaxed along the normal. Each lead's outer planes keep that bulk's spacing, and the upper ones move as one block. The rest was relaxed with 16 k-points in the plane and 0.2 eV of Gaussian smearing, without spin.", "search": "The learned potentials PET-MAD-XS and PET-MAD proposed forms, in 360 relaxations and short anneals. Those varied each crystal's translation and twin, and the number of each lead's atoms at its face (by whole formula units), which come from or go to its bulk. 2 of 2 independent searches ended within 0.01 J/m² of PET-MAD's lowest. r²SCAN relaxed 6 forms, and the lowest that kept both leads' crystals whole is given. The faces, their terminations and orientation, and the repeat were chosen, and not searched. The interfaces were kept sharp, so mixing and reaction weren't tried.", "resistance": "Landauer transmission at zero bias between two semi-infinite perfect crystals, from plane-wave PAW DFT in our DFT code, in r²SCAN, PBEsol and LAK (the meta-GGA of Lebeda, Aschebrock and Kümmel), all on one structure. The junction's potential comes from a slab of 266 atoms, with about 15 Å or more of each crystal, k-points that span 38 Å or more, a Gaussian smearing of 0.1 eV and no search for lower electronic states. Each crystal's potential comes from a bulk run of its own. The plane waves fade out smoothly around 510 eV in r²SCAN, 480 eV in PBEsol and 570 eV in LAK. The conductance per area, G, is averaged over the electrons' energies at 300 K, with the atoms at rest, and is summed over 100 inequivalent k-points in r²SCAN, on a fixed mesh of 14×14. With G₁ and G₂ the perfect crystals' ballistic conductances, the specific resistance is 1/G − (1/G₁ + 1/G₂)/2, a formula that takes the arriving electrons' directions to be randomised. 1 fΩ m² is 10⁻¹⁵ Ω m².", "adhesion": "The work of adhesion parts two materials. A bare lead is left with a perfect, pure face, for which any atoms come from or go to its bulk, and a film stays on its other side. The stack has the same layers from both ends, so only its upper side was parted. Each half keeps the stack's plane lattice, and was shaken and relaxed by r²SCAN, with no search for reconstructions. The energies are single points with 28 k-points and 0.15 eV of smearing, extrapolated to none, each with a search for lower electronic states, which tries other magnetic orders in r²SCAN only. PBEsol and RPBE use r²SCAN's structures, scaled evenly to their own mean volume of the two leads."}, "checks_and_errors": {"resistance": "This method missed its lab check. On sharp joins of 27 pairs of elemental metals, the main method differed from the resistances measured in cold, mostly sputtered multilayers by a factor of 1.8 on average, with 16 too high, and several off by over threefold. A magnet counted by a quarter of the sum of its two spins' resistances. Without the 4 pairs that mix most in those samples the mean factor was 1.6. Where two pairs' measurements differ by over 75%, it ordered them rightly 83% of the time. Through a layer of h-BN it was many orders of magnitude under the one measurement, whose transferred sheet may not have been in clean contact. We found no usable measurement for a conducting liner, a residue or a compound's join. As a second code, SIESTA with TBtrans repeated 88 of our smaller junctions in PBEsol, on the same structures and by the same formula. Of those, 53 had a liner or residue, and 81 were drawn at random. It gave no result on 2 more. It hadn't finished 2 more. Our DFT code's whole resistance differed from SIESTA's by a median 1.9%, and by at most 17%.", "adhesion": "Works of adhesion missed our lab check, on 12 similar pairs, nearly all with Cu. Clean cells at 0 K differed from the measurements, most of which were made hot, by 99% of their size on average (10 too high).", "our_tests_of_these_stacks": "In 12 stacks, longer leads with refined k-points moved the resistance by under 4%, but by 9% through graphene. In eight, denser k-points moved the work by under 1%. Relaxing 4 Å more of each lead moved the work by up to 3%, and the resistance by up to 4% in six joins and by 5, 9 and 21% through three crystalline films. In 11 such stacks drawn at random, a search of twice the effort from another seed found a form over 0.01 J/m² lower once, by 0.08 J/m². The match matters more: Mo(001) | TiN(001) | Mo(001) had about three times the resistance and twice the adhesion with Mo[100] along TiN[110], atom for atom, as with their cube axes aligned, at 8:9 cells.", "limits": "The film has no vacancies or grain boundaries, and its atoms are at rest, so it lacks a real film's own resistivity, and its resistance needn't rise with its thickness. A real liner is often amorphous, off its formula or oxidised. A small repeat has no widely spaced misfit dislocations, and fixes the crystals' orientation and strain."}, "layers_in_r²SCAN": {"lower Ru": {"crystal": "hcp", "surface_cells": 9, "principal_strains_in_the_plane_percent": [-0.8, -0.8], "strain_along_the_normal_percent": 0.4}, "TiN": {"crystal": "rock salt", "surface_cells": 7, "principal_strains_in_the_plane_percent": [1.6, 1.6], "height_from_its_lowest_atom_to_its_highest_A": 12.32, "mean_and_largest_distance_of_an_atom_from_its_crystal's_site_A": [0.06, 0.25], "least_angle_between_its_closest_rows_of_metal_atoms_and_those_of_the_crystal_below_deg": 19}, "upper Ru": {"crystal": "hcp", "surface_cells": 9, "principal_strains_in_the_plane_percent": [-0.8, -0.8], "strain_along_the_normal_percent": 0.4, "least_angle_between_its_closest_rows_of_metal_atoms_and_those_of_the_crystal_below_deg": 19}, "atoms_added_to_the_lower_and_the_upper_lead's_perfect_face": [0, 0]}, "resistance": {"by_method": {"r²SCAN": {"specific_resistance_fOhm_m2": 2.19, "conductance_per_fOhm_m2": 0.3608, "perfect_crystal's_ballistic_conductance_per_fOhm_m2": 1.71, "percent_of_channels_reflected": 78.9, "change_in_the_resistance_on_every_other_k_point_percent": -1.3}, "PBEsol": {"specific_resistance_fOhm_m2": 2.03, "conductance_per_fOhm_m2": 0.3824, "perfect_crystal's_ballistic_conductance_per_fOhm_m2": 1.7, "percent_of_channels_reflected": 77.5, "change_in_the_resistance_on_every_other_k_point_percent": -1.0}, "LAK": {"specific_resistance_fOhm_m2": 2.3, "conductance_per_fOhm_m2": 0.3464, "perfect_crystal's_ballistic_conductance_per_fOhm_m2": 1.72, "percent_of_channels_reflected": 79.8, "change_in_the_resistance_on_every_other_k_point_percent": -1.4}}, "range_across_methods_as_percent_of_their_mean": 12.8, "what_it_adds_to_a_via_of_10_by_10_nm_in_r²SCAN_ohm": 21.9}, "adhesion": {"TiN | upper Ru": {"work_of_adhesion_J_m2": {"r²SCAN": 2.58, "PBEsol": 3.18, "RPBE": 1.82}, "work_functions_of_the_parted_faces_in_r²SCAN_eV": {"lower half": 6.58, "upper half": 4.99}}}, "other_low_forms": [{"r²SCAN_energy_over_the_given_form_J_m2": 0.01, "r²SCAN_specific_resistance_fOhm_m2": 2.12}], "with_copper_for_comparison": {"Cu(111) | 11 atomic planes of N-terminated TiN(111) | Cu(111)": {"specific_resistance_fOhm_m2": {"r²SCAN": 2.75, "PBEsol": 2.39, "LAK": 2.96}, "work_of_adhesion_J_m2": {"r²SCAN": 1.85, "PBEsol": 2.18, "RPBE": 0.94}}}, "bonds_and_charges_in_r²SCAN": {"lower Ru | TiN": {"spacing_of_the_two_first_layers_A": 1.77, "their_ranges_of_heights_A": [0.13, 0.36], "pairs_of_the_two_materials": {"Ru-N": {"shortest_A": 2.0, "within_2.59_A": {"per_nm2": 21.4, "mean_A": 2.12}}, "Ru-Ti": {"shortest_A": 2.83, "within_3.48_A": {"per_nm2": 26.7, "mean_A": 3.12}}}, "atoms_at_the_interface": {"lower Ru": {"Ru": {"atoms": 9, "mean_bader_charge_e": 0.27}}, "TiN": {"N": {"atoms": 7, "mean_bader_charge_e": -1.46}}}}, "TiN | upper Ru": {"spacing_of_the_two_first_layers_A": 1.77, "their_ranges_of_heights_A": [0.36, 0.13], "pairs_of_the_two_materials": {"N-Ru": {"shortest_A": 2.0, "within_2.59_A": {"per_nm2": 21.4, "mean_A": 2.12}}, "Ti-Ru": {"shortest_A": 2.83, "within_3.48_A": {"per_nm2": 26.7, "mean_A": 3.12}}}, "atoms_at_the_interface": {"TiN": {"N": {"atoms": 7, "mean_bader_charge_e": -1.46}}, "upper Ru": {"Ru": {"atoms": 9, "mean_bader_charge_e": 0.27}}}}, "the leads' deeper relaxed planes": {"lower Ru": {"Ru": {"atoms": 18, "mean_bader_charge_e": 0.01}}, "upper Ru": {"Ru": {"atoms": 18, "mean_bader_charge_e": 0.01}}}, "net_bader_charge_e_per_nm2": {"lower Ru": 4.6, "TiN": -9.1, "upper Ru": 4.6}}, "structure": {"about": "The relaxed slab. Its first 18 atoms and its next 18 are perfect crystal, which the lower and the upper lead continue.", "cell_A": [[8.0479, 0.0, 0.0], [-4.024, 6.9697, 0.0], [0.0, 0.0, 46.0]], "atoms_A": [["Ru", 0.0, 0.0, 8.64], ["Ru", -1.341, 2.323, 8.64], ["Ru", -2.683, 4.646, 8.64], ["Ru", 2.683, 0.0, 8.64], ["Ru", 1.341, 2.323, 8.64], ["Ru", 0.0, 4.646, 8.64], ["Ru", 5.365, 0.0, 8.64], ["Ru", 4.024, 2.323, 8.64], ["Ru", 2.683, 4.646, 8.64], ["Ru", -2.683, 6.195, 6.5], ["Ru", 0.0, 1.549, 6.5], ["Ru", -1.341, 3.872, 6.5], ["Ru", 0.0, 6.195, 6.5], ["Ru", 2.683, 1.549, 6.5], ["Ru", 1.341, 3.872, 6.5], ["Ru", 2.683, 6.195, 6.5], ["Ru", 5.365, 1.549, 6.5], ["Ru", 4.024, 3.872, 6.5], ["Ru", 1.725, 0.335, 36.796], ["Ru", 0.384, 2.659, 36.796], ["Ru", -0.958, 4.982, 36.796], ["Ru", 4.408, 0.335, 36.796], ["Ru", 3.066, 2.659, 36.796], ["Ru", 1.725, 4.982, 36.796], ["Ru", 7.09, 0.335, 36.796], ["Ru", 5.749, 2.659, 36.796], ["Ru", 4.408, 4.982, 36.796], ["Ru", 0.384, 1.11, 38.937], ["Ru", -0.958, 3.433, 38.937], ["Ru", -2.299, 5.756, 38.937], ["Ru", 3.066, 1.11, 38.937], ["Ru", 1.725, 3.433, 38.937], ["Ru", 0.384, 5.756, 38.937], ["Ru", 5.749, 1.11, 38.937], ["Ru", 4.408, 3.433, 38.937], ["Ru", 3.066, 5.756, 38.937], ["Ru", -2.708, 6.238, 15.111], ["Ru", 0.023, 1.511, 14.995], ["Ru", -1.297, 3.881, 15.11], ["Ru", -0.011, 6.262, 14.98], ["Ru", 2.705, 1.595, 14.996], ["Ru", 1.293, 3.877, 14.995], ["Ru", 2.635, 6.156, 14.98], ["Ru", 5.425, 1.531, 14.98], ["Ru", 4.008, 3.834, 15.11], ["Ru", 0.0, 0.0, 12.936], ["Ru", -1.342, 2.356, 12.935], ["Ru", -2.683, 4.65, 12.93], ["Ru", -1.366, 6.958, 12.935], ["Ru", 1.341, 2.327, 12.927], ["Ru", -0.004, 4.653, 12.934], ["Ru", 5.365, 0.004, 12.898], ["Ru", 4.028, 2.328, 12.935], ["Ru", 2.709, 4.636, 12.934], ["Ru", -2.688, 6.195, 10.778], ["Ru", 0.0, 1.552, 10.785], ["Ru", -1.342, 3.882, 10.778], ["Ru", 0.001, 6.202, 10.768], ["Ru", 2.684, 1.552, 10.786], ["Ru", 1.341, 3.877, 10.786], ["Ru", 2.68, 6.198, 10.768], ["Ru", 5.368, 1.55, 10.768], ["Ru", 4.03, 3.873, 10.778], ["N", 2.53, 5.671, 16.921], ["N", -0.374, 6.597, 16.921], ["N", 0.779, 0.608, 16.763], ["N", 5.905, 1.678, 16.919], ["N", 3.118, 2.695, 16.764], ["N", 0.137, 3.676, 16.762], ["N", -2.682, 4.65, 16.557], ["Ti", 3.632, 4.319, 17.873], ["Ti", 0.8, 5.313, 17.785], ["Ti", -2.096, 6.317, 17.877], ["Ti", 7.079, 0.359, 17.787], ["Ti", 4.203, 1.307, 17.78], ["Ti", 1.345, 2.327, 17.628], ["Ti", -1.525, 3.308, 17.878], ["N", 4.228, 5.969, 19.114], ["N", 5.369, 0.003, 19.136], ["N", 2.485, 1.005, 19.084], ["N", -0.369, 1.997, 19.083], ["N", 4.799, 3.0, 19.113], ["N", 1.917, 3.975, 19.084], ["N", -0.965, 4.978, 19.112], ["Ti", -2.679, 4.653, 20.334], ["Ti", 2.523, 5.655, 20.319], ["Ti", -0.374, 6.611, 20.314], ["Ti", 0.757, 0.683, 20.281], ["Ti", 5.912, 1.671, 20.318], ["Ti", 3.069, 2.641, 20.28], ["Ti", 0.208, 3.662, 20.278], ["N", -2.108, 6.315, 21.509], ["N", 7.093, 0.339, 21.503], ["N", 4.213, 1.329, 21.511], ["N", 1.348, 2.325, 21.503], ["N", -1.518, 3.319, 21.51], ["N", 3.636, 4.306, 21.511], ["N", 0.774, 5.311, 21.51], ["Ti", -0.957, 4.97, 22.726], ["Ti", 4.219, 5.975, 22.718], ["Ti", 5.373, 0.011, 22.709], ["Ti", 2.508, 0.991, 22.719], ["Ti", -0.375, 1.978, 22.714], ["Ti", 4.79, 3.003, 22.722], ["Ti", 1.907, 3.99, 22.717], ["N", -0.383, 6.64, 23.926], ["N", 0.779, 0.675, 23.925], ["N", 5.933, 1.663, 23.926], ["N", 3.067, 2.656, 23.932], ["N", 0.202, 3.652, 23.924], ["N", -2.678, 4.642, 23.933], ["N", 2.499, 5.636, 23.926], ["Ti", 0.765, 5.339, 25.121], ["Ti", -2.132, 6.295, 25.117], ["Ti", 7.094, 0.328, 25.102], ["Ti", 4.207, 1.32, 25.158], ["Ti", 1.346, 2.34, 25.156], ["Ti", -1.497, 3.31, 25.118], ["Ti", 3.658, 4.298, 25.155], ["N", 5.38, 0.003, 26.323], ["N", 2.498, 1.006, 26.352], ["N", -0.384, 1.981, 26.322], ["N", 4.784, 2.984, 26.353], ["N", 1.93, 3.976, 26.352], ["N", -0.954, 4.978, 26.3], ["N", 4.212, 5.981, 26.322], ["Ti", 2.487, 5.634, 27.558], ["Ti", -0.408, 6.637, 27.65], ["Ti", 0.784, 0.662, 27.563], ["Ti", 5.941, 1.672, 27.559], ["Ti", 3.07, 2.654, 27.808], ["Ti", 0.213, 3.675, 27.656], ["Ti", -2.664, 4.622, 27.649], ["N", 7.094, 0.331, 28.878], ["N", 4.277, 1.305, 28.674], ["N", 1.298, 2.285, 28.673], ["N", -1.489, 3.303, 28.515], ["N", 3.637, 4.374, 28.672], ["N", 0.766, 5.354, 28.516], ["N", -2.139, 6.28, 28.516], ["Ru", 0.399, 1.147, 30.326], ["Ru", -1.017, 3.45, 30.457], ["Ru", -2.25, 5.794, 30.456], ["Ru", 3.115, 1.104, 30.441], ["Ru", 1.702, 3.386, 30.441], ["Ru", 0.394, 5.689, 30.455], ["Ru", 5.705, 1.101, 30.325], ["Ru", 4.384, 3.469, 30.441], ["Ru", 3.092, 5.713, 30.325], ["Ru", 1.699, 0.345, 32.502], ["Ru", 0.38, 2.653, 32.501], ["Ru", -0.958, 4.978, 32.538], ["Ru", 4.412, 0.329, 32.501], ["Ru", 3.067, 2.654, 32.509], ["Ru", 1.75, 4.994, 32.502], ["Ru", 7.091, 0.331, 32.506], ["Ru", 5.75, 2.626, 32.502], ["Ru", 4.408, 4.982, 32.5], ["Ru", 0.377, 1.109, 34.658], ["Ru", -0.96, 3.431, 34.668], ["Ru", -2.296, 5.754, 34.668], ["Ru", 3.067, 1.105, 34.65], ["Ru", 1.724, 3.429, 34.65], ["Ru", 0.383, 5.75, 34.668], ["Ru", 5.75, 1.1, 34.659], ["Ru", 4.408, 3.43, 34.651], ["Ru", 3.072, 5.757, 34.659]]}, "run_times": ["r²SCAN relaxation of a bulk crystal, in our DFT code, 2 runs (2 atoms): 5 to 8 s each on 8 vCPUs (AMD EPYC).", "r²SCAN relaxation of the bulk crystals on their common plane lattice, in our DFT code (2 atoms): 35 s on 8 vCPUs (AMD EPYC).", "search for the stack's forms with the learned potentials PET-MAD-XS and PET-MAD, 2 runs (167 atoms): 744 to 751 s each on 16 vCPUs (Intel Xeon).", "r²SCAN relaxation of the stack, in our DFT code, 6 runs (166 to 167 atoms): 25 to 44 s each on one H200.", "r²SCAN single point of a strained bulk crystal, in our DFT code (2 atoms): 17 s on 8 vCPUs (AMD EPYC).", "r²SCAN single point, in our DFT code, 4 runs (45 to 167 atoms): 31 to 108 s each on one H200.", "r²SCAN relaxation of one of the parted halves, in our DFT code, 2 runs (45 to 122 atoms): 11 to 26 s each on one H200.", "PBEsol relaxation of a bulk crystal, in our DFT code (2 atoms): 10 s on 8 vCPUs (AMD EPYC).", "PBEsol single point, in our DFT code, 3 runs (45 to 167 atoms): 21 to 49 s each on one H200.", "RPBE relaxation of a bulk crystal, in our DFT code (2 atoms): 10 s on 8 vCPUs (AMD EPYC).", "RPBE single point, in our DFT code, 3 runs (45 to 167 atoms): 17 to 51 s each on one H200.", "r²SCAN transmission in our DFT code, 2 runs (266 atoms): 129 to 138 s each on one H200.", "PBEsol transmission in our DFT code (266 atoms): 118 s on one H200.", "LAK transmission in our DFT code (266 atoms): 154 s on one H200."]}